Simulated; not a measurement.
{"formula": "Y3Au2Ge4", "space_group": "C2/m", "property": "orbital make-up of the electronic states", "method": {"name": "r²SCAN, with Löwdin's projections of the states", "program": "our DFT code", "known_error": "In our tests on 61 crystals, our DFT code and VASP agreed within 0.05 eV on a centre and 1 point on a share nine times in ten, but another choice of orbitals often changes a share by 10 to 60% of itself, and typically moves a centre by 0.1 eV, or by 0.3 for an early metal's d and 0.7 for a metal's p."}, "notes": ["Our DFT code projects the states on free atoms' orbitals, made orthogonal by Löwdin's method, and our own script averages over energy, so counts and shares are approximate.", "A shell's centre is the mean energy of the middle 80% of its filled states, over all its element's atoms, and its marks are the means around their 10% and 90% points. Its count includes its share of the bonds, so a formally empty shell has one too.", "Energies are from the Fermi level, and states are counted down to −12 eV, or −17 for Y 4d, Ge 4s and Ge 4p. A shell may have gaps between its marks, so its centre is a mean and needn't be a level. Weight in a distant band can pull a mark far out, and the centre too.", "Densities of states are of both spins, and are converged to about 5%, except beside narrow peaks and in dips. Those at the Fermi level are averaged over about 0.1 eV, so beside a steep edge they take in its tail.", "The rest of the states lies in shells that aren't named, such as most elements' outer s, or in no orbital, as between the atoms. Most metals' empty p shells aren't projected on, so their neighbours' counts and shares take in part of that weight.", "The d shell of Y is wide enough to take in part of the neighbours' states, so its weight in the filled states and at the Fermi level can be too high.", "These states are calculated without spin–orbit coupling, which would split Au 5d."], "values": {"filled_shells": {"Y 4d": {"electrons_per_atom": 2.1, "centre_eV": -2.74, "lower_mark_eV": -8.1, "upper_mark_eV": -0.4}, "Au 5d": {"electrons_per_atom": 9.5, "centre_eV": -5.71, "lower_mark_eV": -6.8, "upper_mark_eV": -4.3}, "Ge 4s": {"electrons_per_atom": 1.4, "centre_eV": -9.3, "lower_mark_eV": -11.4, "upper_mark_eV": -3.6}, "Ge 4p": {"electrons_per_atom": 3.1, "centre_eV": -3.47, "lower_mark_eV": -7.4, "upper_mark_eV": -1.1}}, "states_at_the_fermi_level_per_eV_per_atom": 0.4, "mean_states_per_eV_per_atom_in_ranges_from_the_fermi_level": {"−1.5 to 0 eV": 0.4, "−0.3 to 0 eV": 0.31, "0 to 0.3 eV": 0.41, "0 to 1.5 eV": 0.33}, "shares_at_the_fermi_level_percent": {"Y 4d": 66, "Ge 4p": 15, "Au 5d": 4, "Ge 4s": 2, "the rest": 12}, "states_at_the_fermi_level_per_eV_per_atom_of_its_element": {"Y 4d": 0.79, "Au 5d": 0.072, "Ge 4s": 0.02, "Ge 4p": 0.14}}, "structure": {"cell": {"a": 10.848, "b": 4.352, "c": 8.329, "beta": 102.44}, "sites": [["Y", "2a", 0, 0, 0], ["Y", "4i", 0.335, 0, 0.3307], ["Au", "4i", 0.3782, 0, 0.7087], ["Ge", "4i", 0.0439, 0, 0.3761], ["Ge", "4i", 0.2912, 0, 0.9605]], "relaxed_in": "r²SCAN", "starting_structure": "a calculated one from the Alexandria database"}, "ground_state": {"method": "r²SCAN", "program": "our DFT code", "energy_above_hull_meV_per_atom": 23, "magnetic_order": "none"}, "notes_on_the_results": {"notes": ["Within 1.5 eV of the Fermi level the density of states, per eV and atom and averaged over about 0.1 eV, is highest (0.59) at −1.00 eV. Within 1.5 eV of the Fermi level it is lowest (0.18) at −0.35 eV."]}, "run_times": {"this_property": ["Our DFT code, r²SCAN single point with density of states (9 atoms, 405 k-points, 2,048-point k-mesh for the density of states): 36 s on 16 vCPUs (AMD EPYC)."]}}